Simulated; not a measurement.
{"formula": "Al3BC", "space_group": "P6_3/mmc", "property": "refractive index and optical absorption", "method": {"name": "r²SCAN by independent particles, moved to HSE06's gap, without excitons, local fields, phonons or spin–orbit coupling", "program": "dft", "known_error": "In our tests on 54 crystals with direct gaps over 1.2 eV, it missed the refractive index measured below the gap by 3% on average, while Abbe numbers were about a quarter too high, and absorption near the edge was often only half the measured."}, "caution": "The crystal's structure or ground state is in some doubt; see the notes after the results.", "values": {"refractive_index_at_long_wavelengths": 3.17, "electronic_permittivity": 10.1, "refractive_index_at_589_nm": 3.56, "refractive_index_at_589_nm_by_polarisation": {"across c": 3.32, "along c": 3.98}, "birefringence_at_long_wavelengths": 0.389, "birefringence_at_589_nm": 0.653, "abbe_number": null, "onset_of_direct_absorption_at_1_per_μm_eV": 2.65, "onset_above_band_gap_eV": 1.65, "onset_of_direct_absorption_at_10_per_μm_eV": 2.75, "direct_absorption_at_589_nm_per_μm": 0, "efficiency_of_an_ideal_solar_cell_0.5_μm_thick_by_direct_absorption_percent": 3.3}, "structure": {"cell": {"a": 3.486, "c": 11.474}, "sites": [["Al", "2b", 0, 0, 0.25], ["Al", "4f", "1/3", "2/3", 0.0757], ["B", "2a", 0, 0, 0], ["C", "2c", "1/3", "2/3", 0.25]], "relaxed_in": "r²SCAN", "starting_structure": "a calculated one from the Materials Project"}, "ground_state": {"method": "r²SCAN", "program": "dft", "energy_above_hull_meV_per_atom": 8, "magnetic_order": "none"}, "notes_on_the_results": {"notes": ["Every transition is moved up by 0.39 eV, which makes the least direct gap 2.35 eV, as in HSE06. The band gap in HSE06 is 0.99 eV, and without phonons nothing is absorbed between the two.", "The transition across r²SCAN's least direct gap, at Γ, is weak: its Kane energy 2|p|²/m is 0.25 eV, as a mean over polarisations (0.37 across c and 0.00 along c). That is summed over the 2 transitions within about 0.03 eV of the lowest. The first transition at that point whose mean Kane energy is 1 eV or more lies 0.62 eV higher.", "Some polarisation reaches 1 per μm at 2.54 eV, and at 2.68 eV all of them do, a spread of 0.14 eV. By axis, it is first reached at 2.54 eV across c and 2.68 eV along c.", "Up to 9 eV, the mean ε₂, smoothed, has peaks of 20 at 4.8 eV and 14 at 6.2 eV.", "The mean index rises by 0.4815 from 656 to 486 nm, for an Abbe number of 5.3, which doesn't count, since the crystal absorbs at or near those wavelengths.", "Sunlight (AM1.5G) offers 48.6 mA/cm² above the band gap of 0.99 eV, of which a film 500 nm thick on a mirror, with no reflection at its front, absorbs 5.5 by direct transitions. With only the radiative loss of a perfect absorber with that gap, a film's efficiency would be 3.3%. With so indirect a gap a real film also absorbs with a phonon's help, as silicon does, and could be far more efficient.", "The onsets share the error of HSE06's gap. In our tests on 27 semiconductors to which it gave under 1 eV, HSE06 missed the measured gap by 0.2 eV on average.", "The remaining notes are on the crystal's structure and ground state.", "The crystal lies 8 meV per atom above another structure of this formula, one from our own calculations in space group Pnma.", "At its size, the gap in r²SCAN is typically 20 to 40% too narrow, by our tests, and can be under half the real one."]}, "run_times": {"this_property": ["HSE06 single point with band energies (10 atoms, 192 k-points, bands at 4 k-points): 13 s on 16 vCPUs (AMD EPYC).", "r²SCAN single point with independent-particle optics, 2 runs (10 atoms, 300 k-points): 6 s (1 k-point for the optics, 15 empty bands) and 34 s (28 empty bands) on 4 vCPUs (AMD EPYC).", "Together these used 6.1 vCPU-minutes."]}}